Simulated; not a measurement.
{"formula": "Sr2CuIn", "space_group": "Amm2", "property": "orbital make-up of the electronic states", "method": {"name": "r²SCAN, with Löwdin's projections of the states", "program": "our DFT code", "known_error": "In our tests on 61 crystals, our DFT code and VASP agreed within 0.05 eV on a centre and 1 point on a share nine times in ten, but another choice of orbitals often changes a share by 10 to 60% of itself, and typically moves a centre by 0.1 eV, or by 0.3 for an early metal's d and 0.7 for a metal's p."}, "notes": ["Our DFT code projects the states on free atoms' orbitals, made orthogonal by Löwdin's method, and our own script averages over energy, so counts and shares are approximate.", "A shell's centre is the mean energy of the middle 80% of its filled states, over all its element's atoms, and its marks are the means around their 10% and 90% points. Its count includes its share of the bonds, so a formally empty shell has one too.", "Energies are from the Fermi level, and states are counted down to −12 eV, or −17 for In 5s and In 5p. A shell may have gaps between its marks, so its centre is a mean and needn't be a level. Weight in a distant band can pull a mark far out, and the centre too.", "Densities of states are of both spins, and are converged to about 5%, except beside narrow peaks and in dips. Those at the Fermi level are averaged over about 0.1 eV, so beside a steep edge they take in its tail.", "The rest of the states lies in shells that aren't named, such as most elements' outer s, or in no orbital, as between the atoms. Most metals' empty p shells aren't projected on, so their neighbours' counts and shares take in part of that weight.", "The empty d shell of Sr is projected on for the shares, and not for the counts.", "The d shell of Sr is wide enough to take in part of the neighbours' states, so its weight at the Fermi level can be too high.", "These states are calculated without spin–orbit coupling, which would split In 5p."], "values": {"filled_shells": {"Cu 3d": {"electrons_per_atom": 9.8, "centre_eV": -2.79, "lower_mark_eV": -3.0, "upper_mark_eV": -2.5}, "In 5s": {"electrons_per_atom": 1.6, "centre_eV": -5.42, "lower_mark_eV": -6.5, "upper_mark_eV": -1.9}, "In 5p": {"electrons_per_atom": 3.3, "centre_eV": -1.47, "lower_mark_eV": -3.3, "upper_mark_eV": -0.2}}, "states_at_the_fermi_level_per_eV_per_atom": 0.78, "mean_states_per_eV_per_atom_in_ranges_from_the_fermi_level": {"−1.5 to 0 eV": 0.56, "−0.3 to 0 eV": 0.66, "0 to 0.3 eV": 0.86, "0 to 1.5 eV": 0.81}, "shares_at_the_fermi_level_percent": {"Sr 4d": 47, "In 5p": 33, "Cu 3d": 3, "In 5s": 1, "the rest": 16}, "states_at_the_fermi_level_per_eV_per_atom_of_its_element": {"Sr 4d": 0.73, "Cu 3d": 0.1, "In 5s": 0.025, "In 5p": 1.03}}, "structure": {"cell": {"a": 4.616, "b": 4.99, "c": 11.385}, "sites": [["Sr", "2a", 0, 0, 0], ["Sr", "2b", 0.5, 0, 0.2894], ["Cu", "2a", 0, 0, 0.7005], ["In", "2b", 0.5, 0, 0.5925]], "relaxed_in": "r²SCAN", "starting_structure": "a calculated one from the Alexandria database"}, "ground_state": {"method": "r²SCAN", "program": "our DFT code", "energy_above_hull_meV_per_atom": 91, "magnetic_order": "none"}, "notes_on_the_results": {"notes": ["Within 1.5 eV of the Fermi level the density of states, per eV and atom and averaged over about 0.1 eV, is highest (1.05) at +1.15 eV. Within 1.5 eV of the Fermi level it is lowest (0.41) at −1.20 eV."]}, "run_times": {"this_property": ["Our DFT code, r²SCAN single point with density of states, 2 runs (4 atoms, 8×8×8 k-mesh, 3,150-point k-mesh for the density of states): 25 to 26 s each on 16 vCPUs (AMD EPYC).", "Of these, the runs added for the analysis of the shells (methods run: r²SCAN) used 6.7 vCPU-minutes.", "Of these, the runs added for the analysis of the Fermi level (methods run: r²SCAN) used 6.9 vCPU-minutes.", "A calculation may also rest on runs that weren't added for it."]}}